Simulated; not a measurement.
{"formula": "Ca6P3N", "space_group": "R-3", "property": "phonon spectrum", "method": {"name": "harmonic phonons by finite displacements in r²SCAN+rVV10", "program": "The DFT code for the forces and phonopy 4.13 for the interpolation, with our own scripts for the force constants and sums", "known_error": "In our tests of r²SCAN on insulators without moments, the highest optical frequency at Γ, without any longitudinal shift, was typically 1.3% from the measured one (91 crystals) and the entropy at 298 K 1.2% (62), with nine in ten within about 6 and 4%, but one soft polar mode was 30% too low."}, "notes": ["The force constants are from frozen waves at 4 distinct wavevectors, on a superlattice that is at least 16 Å across.", "The LO–TO splitting is from Born charges and ε∞ found by perturbation theory with r²SCAN.", "The optical frequencies at Γ are without the shift of the longitudinal modes.", "The sums over the modes are given whether or not the crystal survives to each temperature, and leave out anharmonicity and thermal expansion.", "An instability between the calculated wavevectors could be missed, as could a weak one to a uniform strain.", "The Debye temperature is that of a Debye spectrum with the same mean frequency, and can lie far from the usual one, which rests on the sound waves.", "The dispersion's lines are in the reciprocal axes of the conventional cell, and run from Γ up to the wave that doubles the primitive cell. A point with * is interpolated, which is least sure for the lowest branches, and can make a real mode imaginary. At ζ = 0 the longitudinal modes have their shift for that direction.", "Wavevectors q are in the reciprocal axes of the conventional cell.", "The remaining notes are on the crystal's structure and ground state.", "The gap in r²SCAN+rVV10 is typically 20 to 30% too narrow, by our tests."], "structure": {"cell": {"a": 11.776, "c": 12.91}, "sites": [["Ca", "18f", 0.0298, 0.1842, 0.3942], ["Ca", "18f", 0.0313, 0.1975, 0.9016], ["P", "18f", 0.0462, 0.2708, 0.6912], ["N", "3a", 0, 0, 0], ["N", "3b", 0, 0, 0.5]], "relaxed_in": "r²SCAN+rVV10", "starting_structure": "a calculated one from the Alexandria database"}, "values": {"has_imaginary_modes": false, "highest_frequency_cm-1": 428, "optical_frequencies_at_gamma_cm-1": [66, 66, 89, 107, 107, 116, 132, 132, 137, 140, 140, 146, 155, 155, 165, 166, 166, 171, 174, 177, 177, 190, 198, 198, 207, 207, 220, 223, 223, 224, 227, 227, 238, 254, 254, 258, 258, 258, 262, 267, 267, 271, 272, 272, 272, 272, 276, 290, 293, 293, 307, 326, 354, 354, 378, 387, 387], "highest_longitudinal_frequency_at_gamma_cm-1": 428, "frequencies_at_zone_boundary_cm-1": {"q = (0, 0, 3/2)": [48, 48, 77, 77, 81, 102, 108, 108, 108, 108, 125, 134, 144, 144, 148, 148, 159, 159, 164, 164, 164, 175, 187, 189, 191, 191, 191, 191, 196, 204, 213, 217, 217, 219, 219, 236, 253, 253, 255, 258, 258, 267, 269, 269, 271, 271, 271, 276, 285, 285, 291, 291, 316, 318, 343, 372, 372, 395, 398, 398], "q = (1/2, 0, 1/2)": [50, 50, 66, 74, 84, 90, 104, 108, 114, 115, 119, 134, 136, 138, 142, 151, 152, 156, 164, 164, 170, 174, 176, 178, 186, 194, 196, 201, 205, 211, 219, 224, 231, 234, 239, 250, 250, 255, 256, 261, 262, 264, 265, 267, 271, 271, 274, 274, 279, 283, 285, 286, 309, 315, 331, 356, 380, 383, 385, 416], "q = (0, 1/2, 1)": [58, 62, 75, 82, 86, 87, 92, 108, 113, 120, 121, 131, 137, 144, 148, 149, 156, 158, 163, 165, 167, 169, 173, 182, 182, 186, 188, 200, 207, 208, 210, 213, 229, 239, 242, 243, 251, 253, 254, 257, 260, 262, 264, 267, 272, 273, 276, 279, 280, 282, 286, 287, 324, 326, 330, 355, 360, 382, 404, 419]}, "dispersion_cm-1": {"(ζ, 0, 0)": {"ζ = 0": [0, 0, 0, 66, 66, 89, 107, 107, 116, 132, 133, 137, 140, 140, 146, 155, 155, 165, 166, 168, 171, 174, 177, 177, 190, 198, 198, 207, 208, 220, 223, 223, 224, 227, 232, 238, 254, 256, 258, 258, 258, 262, 267, 267, 271, 272, 272, 272, 276, 290, 293, 293, 307, 313, 326, 354, 371, 378, 387, 428], "ζ = 3/4*": [58, 66, 71, 79, 84, 90, 97, 107, 114, 116, 126, 131, 134, 138, 142, 146, 154, 154, 160, 164, 171, 172, 177, 183, 186, 188, 199, 202, 204, 208, 212, 222, 225, 232, 238, 242, 250, 252, 254, 257, 261, 263, 266, 268, 271, 273, 274, 275, 280, 283, 288, 290, 315, 322, 334, 361, 364, 391, 396, 412], "ζ = 3/2": [58, 62, 75, 82, 86, 87, 92, 108, 113, 120, 121, 131, 137, 144, 148, 149, 156, 158, 163, 165, 167, 169, 173, 182, 182, 186, 188, 200, 207, 208, 210, 213, 229, 239, 242, 243, 251, 253, 254, 257, 260, 262, 264, 267, 272, 273, 276, 279, 280, 282, 286, 287, 324, 326, 330, 355, 360, 382, 404, 419]}, "(ζ, ζ, 0)": {"ζ = 0": [0, 0, 0, 66, 66, 89, 107, 107, 116, 132, 133, 137, 140, 140, 146, 155, 155, 165, 166, 168, 171, 174, 177, 177, 190, 198, 198, 207, 208, 220, 223, 223, 224, 227, 232, 238, 254, 256, 258, 258, 258, 262, 267, 267, 271, 272, 272, 272, 276, 290, 293, 293, 307, 313, 326, 354, 371, 378, 387, 428], "ζ = 1/3*": [48, 59, 69, 77, 82, 93, 99, 106, 112, 120, 124, 128, 137, 141, 146, 150, 152, 159, 161, 166, 169, 170, 174, 181, 185, 189, 197, 199, 206, 210, 213, 223, 231, 237, 239, 243, 249, 252, 256, 258, 260, 264, 266, 268, 272, 274, 276, 277, 279, 283, 284, 286, 319, 321, 330, 356, 365, 383, 398, 421], "ζ = 1/2": [58, 62, 75, 82, 86, 87, 92, 108, 113, 120, 121, 131, 137, 144, 148, 149, 156, 158, 163, 165, 167, 169, 173, 182, 182, 186, 188, 200, 207, 208, 210, 213, 229, 239, 242, 243, 251, 253, 254, 257, 260, 262, 264, 267, 272, 273, 276, 279, 280, 282, 286, 287, 324, 326, 330, 355, 360, 382, 404, 419]}, "(0, 0, ζ)": {"ζ = 0": [0, 0, 0, 66, 66, 92, 107, 107, 116, 132, 132, 137, 140, 140, 148, 155, 155, 165, 166, 166, 173, 174, 177, 177, 190, 198, 198, 207, 207, 220, 223, 223, 225, 227, 227, 254, 254, 256, 258, 258, 258, 267, 267, 269, 271, 272, 272, 272, 272, 286, 290, 293, 293, 307, 352, 354, 354, 387, 387, 408], "ζ = 3/4*": [52, 52, 83, 87, 89, 89, 101, 101, 110, 110, 116, 129, 129, 136, 142, 150, 150, 163, 163, 164, 173, 173, 178, 183, 190, 190, 198, 200, 200, 215, 218, 218, 233, 237, 237, 243, 250, 250, 254, 259, 259, 265, 268, 268, 271, 271, 273, 276, 279, 279, 291, 291, 308, 317, 340, 360, 360, 398, 398, 398], "ζ = 3/2": [48, 48, 77, 77, 81, 102, 108, 108, 108, 108, 125, 134, 144, 144, 148, 148, 159, 159, 164, 164, 164, 175, 187, 189, 191, 191, 191, 191, 196, 204, 213, 217, 217, 219, 219, 236, 253, 253, 255, 258, 258, 267, 269, 269, 271, 271, 271, 276, 285, 285, 291, 291, 316, 318, 343, 372, 372, 395, 398, 398]}}, "density_of_states": {"bin_width_cm-1": 25, "percent_of_modes": [0, 1, 4, 5, 6, 9, 10, 9, 8, 7, 18, 9, 3, 2, 3, 3, 2, 0]}, "mean_frequency_cm-1": 213, "mean_frequency_by_element_cm-1": {"Ca": 184, "P": 226, "N": 347}, "debye_temperature_of_the_mean_frequency_K": 409, "widest_gap_cm-1": 0, "zero_point_energy_meV_per_atom": 39.6, "vibrational_free_energy_meV_per_atom": {"50 K": 39, "100 K": 37, "200 K": 22, "298 K": -2, "600 K": -119, "1000 K": -332}, "vibrational_entropy_J_per_K_mol_atoms": {"50 K": 2.1, "100 K": 7.9, "200 K": 19.5, "298 K": 28.1, "600 K": 44.6, "1000 K": 57.2}, "isochoric_heat_capacity_J_per_K_mol_atoms": {"50 K": 4.6, "100 K": 12.7, "200 K": 20.2, "298 K": 22.6, "600 K": 24.3, "1000 K": 24.7}, "isochoric_specific_heat_at_298_K_J_per_g_K": 0.651, "mean_on_site_force_constant_N_per_m": {"Ca": 93, "P": 103, "N": 104}, "rms_displacement_along_one_axis_at_298_K_Å": {"Ca": 0.109, "P": 0.107, "N": 0.101}, "rms_displacement_along_one_axis_at_0_K_Å": {"Ca": 0.053, "P": 0.055, "N": 0.063}, "rms_displacement_by_axis_at_298_K_Å": {"Ca": {"c": 0.121, "perpendicular to c": 0.102}, "P": {"c": 0.123, "perpendicular to c": 0.098}, "N": {"c": 0.108, "perpendicular to c": 0.097}}}, "ground_state": {"method": "r²SCAN+rVV10", "program": "dft", "energy_above_hull_meV_per_atom": 72, "magnetic_order": "none"}, "notes_on_the_results": {"notes": ["The zone's boundary is listed only where a wave doubles the cell. The softest mode there has 62% of its kinetic energy on Ca and 37% on P. P moves furthest.", "The spectrum has no gap wider than 6 cm⁻¹."]}, "run_times": {"this_property": ["r²SCAN+rVV10 single point, 96 runs: from 8 s (20 atoms, 4×4×4 k-mesh) to 60 s (40 atoms, 32 k-points) on 16 vCPUs, summing to 59 min.", "r²SCAN DFPT permittivity and Born charges with their ground state (20 atoms, 54 k-points, further k-points of its own for the field's response): 26 s on 16 vCPUs (AMD EPYC).", "phonopy, phonon spectrum and thermal properties from given force constants (20 atoms): 4 s on 4 vCPUs (AMD EPYC).", "phonopy, phonon density of states from given force constants (20 atoms): 2 s on 4 vCPUs (AMD EPYC).", "phonopy, phonon dispersion from given force constants (20 atoms): 2 s on 4 vCPUs (AMD EPYC).", "Together these used 16 vCPU-hours."]}}